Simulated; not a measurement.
{"material": "amorphous Al₅₀B₅₀ oxide", "nominal_atomic_percent": {"Al": 20.0, "B": 20.0, "O": 60.0}, "how_its_cells_were_made": "The learned potential PET-MAD-S 1.6 cooled 6 melts of about 100 atoms (starting temperature 3200 to 3600 K) at 88 to 99 K/ps, with its pressure corrected to DFT's, to 45% of their starting temperature, and then to 300 K in a few ps. VASP, in r²SCAN+rVV10 without spin, then relaxed each glass's atoms and volume at 0 K. Springs kept the hot anions from pairing. So fast a quench leaves more disorder than a real glass has, and the composition may really crystallise or unmix.", "cells": 6, "density": {"method": "The volume that VASP's r²SCAN+rVV10 gave after the learned potential's quench.", "known_error": "It was 4% from the measured density (root mean square) in 45 oxide glasses and dense films.", "g_per_cm3": 2.55}, "thermal_conductivity": {"method": "Calculated by the harmonic theory of Allen and Feldman, in r²SCAN+rVV10 without spin, by our plane-wave PAW DFT code. That relaxed each cell's atoms again at its volume, to 0.003 eV/Å, and found its force constants by perturbation theory, at 500 eV and Γ. They were interpolated to 4×4×4 wavevectors, with the long-ranged forces of the Born charges. A mode's diffusivity sums its couplings to the others by the heat flux, and we gave that sum's delta function a Gaussian's standard deviation of 1.7 to 1.8 meV, which is four spacings of the lower half of the modes. The modes have Bose–Einstein statistics, and the structure is frozen at every temperature. Anharmonicity, the long free paths of sound waves, any electrons' heat and a film's interfaces are left out.", "known_error": "It usually reads low, and it failed its check on films. For about 55 bulk oxide glasses at room temperature, it gave a median 0.8 of the measured value, and 0.65 to 1.1 for eight in ten. About a quarter of those were measured as diffusivities, which we multiplied by our own heat capacities. For 19 oxide and nitride films the median was 0.8 too, but that range was 0.5 to 1.6, and it predicted the changes between one laboratory's films no better than assuming none. In–Zn and In–Ga–Zn oxides read 0.45 to 0.75, and no oxide of Hf or Zr could be checked. Other temperatures are nearly unchecked, and the cold values can be much lower still, as Si₃N₄'s was at 100 K.", "numerical_tests": "In tests on three to fourteen oxide cells each, other k-points, a higher cutoff or HSE06 moved the value at 300 K by under 2%. Twice the atoms moved Al₂O₃'s by 2%, and SiO₂'s by −1 ± 8%. VASP's force constants, with our own sum, agreed within 3% in two cells.", "cautions": ["Some of these results are doubtful; see the notes after them."], "at_300_k_w_per_m_k": 0.932, "its_standard_error_over_the_cells": 0.01, "by_cell_at_300_k_w_per_m_k": {"1": 0.928, "2": 0.908, "3": 0.93, "4": 0.976, "5": 0.902, "6": 0.948}, "thermal_diffusivity_at_300_k_mm2_per_s": 0.439, "by_temperature_w_per_m_k": {"100 K": 0.413, "150 K": 0.604, "200 K": 0.746, "250 K": 0.852, "300 K": 0.932, "400 K": 1.04, "500 K": 1.11, "600 K": 1.15}, "notes_on_the_results": {"cautions": ["In cell 5, some interpolated modes away from Γ are imaginary, and are left out.", "In cell 5, halving or doubling the Gaussian changes the value at 100 K by 11%."]}}, "minimum_thermal_conductivity": {"method": "Cahill and Pohl's formula, for comparison, with the speeds of sound from Voigt's averages of VASP's r²SCAN+rVV10 elastic constants. For those a learned potential proposed how the ions follow a strain.", "known_error": "For about 75 oxides and nitrides, the value at 300 K was a median 1.0 times the measured one, and 0.7 to 1.6 for eight in ten. Such cells' Young's moduli average about a fifth under the measured ones, so the speeds are probably a tenth low.", "longitudinal_and_transverse_speeds_km_per_s": [6.48, 3.66], "at_300_k_w_per_m_k": 1.3, "at_high_temperature_w_per_m_k": 1.5}, "thermodynamics": {"method": "Our harmonic sums over the same r²SCAN+rVV10 modes of our DFT code, at constant volume.", "known_error": "They weren't checked against measurements. They leave out anharmonicity, expansion, the glass transition and the configurational entropy.", "heat_capacity_j_per_g_k": {"100 K": 0.27, "150 K": 0.441, "200 K": 0.593, "250 K": 0.724, "300 K": 0.833, "400 K": 0.998, "500 K": 1.11, "600 K": 1.19}, "vibrational_entropy_at_300_k_j_per_k_and_mole_of_atoms": 12.7, "zero_point_energy_mev_per_atom": 111.0}, "vibrations": {"method": "Our sums over the same harmonic r²SCAN+rVV10 modes and Allen–Feldman diffusivities of our DFT code, with the cells pooled. A participation ratio is 1 where all atoms share a mode's energy equally.", "known_error": "They weren't checked against measurements. In four cells of various glasses, VASP's wavenumbers agreed within about 5 cm⁻¹ (root mean square). So small a cell describes the lowest band poorly, and overstates a localised mode's participation ratio.", "columns": ["per cent of the modes", "their mean diffusivity in mm²/s", "per cent of the conductivity at 300 K", "their mean participation ratio at Γ", "per cent of the infrared intensity at Γ, by the Born charges of every cell"], "by_wavenumber_per_cm": {"0 to 100": [3.9, 0.873, 13.2, 0.32, 0.2], "100 to 200": [11.2, 0.595, 25.3, 0.41, 1.0], "200 to 300": [12.2, 0.503, 21.7, 0.43, 2.2], "300 to 400": [10.9, 0.433, 15.0, 0.42, 3.9], "400 to 500": [8.9, 0.376, 9.1, 0.4, 5.0], "500 to 600": [8.7, 0.301, 6.1, 0.36, 6.8], "600 to 700": [10.8, 0.228, 4.6, 0.32, 11.9], "700 to 800": [8.7, 0.226, 2.9, 0.28, 9.7], "800 to 900": [5.0, 0.175, 1.0, 0.19, 6.2], "900 to 1000": [3.7, 0.102, 0.3, 0.15, 4.2], "1000 to 1100": [3.4, 0.076, 0.2, 0.12, 4.2], "1100 to 1200": [2.0, 0.093, 0.1, 0.08, 6.5], "1200 to 1300": [3.1, 0.16, 0.2, 0.1, 10.0], "1300 to 1400": [2.1, 0.139, 0.1, 0.09, 7.4], "1400 to 1500": [3.2, 0.19, 0.1, 0.09, 12.3], "1500 to 1600": [1.9, 0.234, 0.1, 0.06, 7.4], "1600 to 1700": [0.3, 0.085, 0.0, 0.02, 0.9]}}, "dielectric_response": {"method": "Perturbation theory in r²SCAN+rVV10 by our DFT code, on a shifted 2×2×2 mesh, with the ions' part from the harmonic modes at Γ. One soft mode can dominate that part in a cell, so these are medians over every cell.", "known_error": "These weren't themselves checked against measurements. In 356 oxide cells both constants were a median 2% above those of a method in VASP, whose static constant erred by about 25% against measured oxides. That one was 1.6 to 1.8 times too high for five of nine films with much La or Zr, and only 0.4 to 0.6 of the four highest measured constants, those of Nb₂O₅, SrTa₂O₆, LaLuO₃ and a bismuth borate.", "electronic_dielectric_constant": 2.49, "static_dielectric_constant": 6.09, "mean_born_charges_e": {"Al": 2.8, "B": 2.21, "O": -1.67}}, "run_times": ["r²SCAN+rVV10 relaxation, perturbation theory with a field and Allen–Feldman sums in our DFT code, 6 runs (100 atoms): 342 to 416 s each on 16 vCPUs (AMD EPYC)."]}